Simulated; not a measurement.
{"formula": "Sr2YRhO6", "space_group": "P2_1/c", "property": "plasma frequency and Fermi velocity", "method": {"name": "r²SCAN", "program": "The DFT code and BoltzTraP2 26.3.1", "known_error": "In our tests on 28 metals, its plasma frequencies missed the measured ones by 13% in the median and were mostly too high, most of all in the magnets Fe and FeSn, at 1.7 and 2.6 times the measured."}, "notes": ["BoltzTraP2 interpolated the bands from 1505 irreducible k-points. The sums over the Fermi surface are at 300 K, without spin–orbit coupling. The plasma frequency is Drude's, unscreened. All electrons are taken to have one mean free path λ, which isn't calculated. Correlations that make electrons heavier are left out.", "These are the figures of the magnetic order that is given, and can change much with that order.", "The remaining notes are on the crystal's structure and ground state.", "Without a U, r²SCAN can turn an insulating oxide or halide with moments into a metal.", "r²SCAN can give a metal moments that are too large, or that the real one lacks, and can choose the wrong order."], "caution": "The crystal's structure or ground state is in some doubt; see the notes after the results.", "structure": {"cell": {"a": 5.766, "b": 5.789, "c": 9.951, "beta": 124.95}, "sites": [["Sr", "4e", 0.2585, 0.0329, 0.7512], ["Y", "2a", 0, 0, 0], ["Rh", "2d", 0.5, 0, 0.5], ["O", "4e", 0.1967, 0.0145, 0.2661], ["O", "4e", 0.2684, 0.7011, 0.0361], ["O", "4e", 0.339, 0.23, 0.0376]], "relaxed_in": "r²SCAN", "starting_structure": "a calculated one from the Alexandria database"}, "values": {"plasma_frequency_eV": 1.56, "rms_fermi_velocity_1e5_m_per_s": 1.84, "resistivity_times_mean_free_path_1e-16_ohm_m2": 40.7, "lowest_plasma_frequency_eV": 1.43, "highest_plasma_frequency_eV": 1.68, "resistivity_times_mean_free_path_along_best_axis_1e-16_ohm_m2": 36.4, "resistivity_times_mean_free_path_along_worst_axis_1e-16_ohm_m2": 45.6, "spin_polarisation_of_current_percent": -100}, "ground_state": {"method": "r²SCAN", "program": "dft", "energy_above_hull_meV_per_atom": 0, "magnetic_order": "ferromagnetic"}, "notes_on_the_results": {"notes": ["The plasma frequency is 1.68 eV along b, 1.57 at 14° from [10−1] and 1.43 at 21° from [101], with a root mean square of 1.56.", "The resistivity times λ is 36.4 × 10⁻¹⁶ Ω m² along b, 41.3 at 20° from c and 45.6 at 20° from the normal to the bc plane, with a harmonic mean of 40.7.", "The mean plasma frequency is 0.00 eV for the majority spin and 1.56 eV for the minority spin, which add in squares. In these sums the two spins have 0.00 and 0.38 states per eV and atom. With one relaxation time, the current's spin polarisation is 100%, in favour of the minority spin.", "The remaining notes are on the crystal's structure and ground state.", "The ground state leaves out spin–orbit coupling, which is strong on Rh, and can change or remove the moments, and with them the order and any gap."]}, "run_times": {"this_property": ["r²SCAN single point with band energies, 10 runs (20 atoms, 400 k-points, spin-polarised): from 41 s (bands at 84 k-points) to 88 s (bands at 501 k-points) on 16 vCPUs (AMD EPYC), summing to 11 min.", "BoltzTraP2, band interpolation and Boltzmann transport, 4 runs (20 atoms, 6 bands): from 3 s (226 irreducible k-points) to 13 s (1,505 irreducible k-points) on 4 vCPUs (AMD EPYC), summing to 24 s.", "Together these used 3.0 vCPU-hours."]}}